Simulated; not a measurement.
{"formula": "YbPdPb", "space_group": "P-62m", "property": "plasma frequency and Fermi velocity", "method": {"name": "r²SCAN", "program": "The DFT code and BoltzTraP2 26.3.1", "known_error": "In our tests on 28 metals, its plasma frequencies missed the measured ones by 13% in the median and were mostly too high, most of all in the magnets Fe and FeSn, at 1.7 and 2.6 times the measured."}, "notes": ["BoltzTraP2 interpolated the bands from 247 irreducible k-points. The sums over the Fermi surface are at 300 K, without spin–orbit coupling. The plasma frequency is Drude's, unscreened. All electrons are taken to have one mean free path λ, which isn't calculated. Correlations that make electrons heavier are left out.", "The remaining notes are on the crystal's structure and ground state.", "r²SCAN binds trivalent Yb too weakly, by about 0.6 eV for each Yb atom beyond its usual error, and divalent YbCl₂ by 0.4, in our tests against measurement. It also puts Yb's filled 4f levels too high, which narrows the gap of a compound of divalent Yb or closes it."], "caution": "The crystal's structure or ground state is in some doubt; see the notes after the results.", "values": {"plasma_frequency_eV": 2.72, "rms_fermi_velocity_1e5_m_per_s": 2.58, "resistivity_times_mean_free_path_1e-16_ohm_m2": 19.8, "lowest_plasma_frequency_eV": 2.5, "highest_plasma_frequency_eV": 3.12, "resistivity_times_mean_free_path_along_best_axis_1e-16_ohm_m2": 17.3, "resistivity_times_mean_free_path_along_worst_axis_1e-16_ohm_m2": 21.4}, "structure": {"cell": {"a": 7.887, "c": 3.788}, "sites": [["Yb", "3f", 0.3979, 0, 0], ["Pd", "1a", 0, 0, 0], ["Pd", "2d", "1/3", "2/3", 0.5], ["Pb", "3g", 0.7282, 0, 0.5]], "relaxed_in": "r²SCAN", "starting_structure": "a calculated one from the Materials Project"}, "ground_state": {"method": "r²SCAN", "program": "dft", "energy_above_hull_meV_per_atom": 0, "magnetic_order": "none"}, "notes_on_the_results": {"notes": ["The plasma frequency is 2.50 eV in the ab plane and 3.12 along c, with a root mean square of 2.72. On their own k-mesh, these sums have 0.97 states per eV and atom at the Fermi level.", "The resistivity times λ is 21.4 × 10⁻¹⁶ Ω m² in the ab plane and 17.3 along c, with a harmonic mean of 19.8.", "The remaining notes are on the crystal's structure and ground state.", "Learned potentials relaxed some other structures of this formula and put them higher, and DFT didn't calculate them, so one may still be lower.", "Spin–orbit coupling takes the ground state's density of states at the Fermi level from 1.00 to 2.64 per eV per atom. So large a change may come from a sharp peak, and is then unreliable."]}, "run_times": {"this_property": ["r²SCAN single point with band energies (9 atoms, 275 k-points, bands at 49 k-points): 55 s on 4 vCPUs (AMD EPYC).", "r²SCAN single point with band energies, 4 runs (9 atoms, 275 k-points): from 25 s (bands at 108 k-points) to 53 s (bands at 320 k-points) on 16 vCPUs (AMD EPYC), summing to 2.7 min.", "BoltzTraP2, band interpolation and Boltzmann transport, 3 runs (9 atoms, 26 bands): from 11 s (247 irreducible k-points) to 12 s (108 irreducible k-points) on 4 vCPUs, summing to 35 s.", "Together these used 49 vCPU-minutes."]}}